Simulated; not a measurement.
{"formula": "Zn2GeF8", "space_group": "C2/m", "property": "Bader charges", "method": {"name": "r²SCAN, with Bader's analysis of the density", "program": "our DFT code", "known_error": "In our tests on over 100 crystals, our DFT code's and VASP's mean charges of an element differed by 0.01 e in the median, and by about 0.3 e at most, in perchlorates, where our DFT code's match a calculation with all the electrons."}, "notes": ["A Bader charge is not an oxidation state: in a salt it's usually smaller, and in an alloy it also counts how the atoms share the space.", "Our own script averages the atoms' charges, and gives any maximum of the density on a bond between two like atoms of a non-metal or metalloid to those atoms.", "The remaining notes are on the crystal's structure and ground state.", "The gap of a halide in r²SCAN is typically 25 to 35% too narrow, by our tests."], "values": {"mean_charges_e": {"Zn": 1.55, "Ge": 2.83, "F": -0.74}, "mean_basin_volumes_Å3": {"Zn": 8.8, "Ge": 5.4, "F": 12.8}}, "structure": {"cell": {"a": 8.918, "b": 6.625, "c": 4.235, "beta": 90.51}, "sites": [["Zn", "4i", 0.3775, 0, 0.7498], ["Ge", "2a", 0, 0, 0], ["F", "4i", 0.1582, 0, 0.737], ["F", "4i", 0.3986, 0, 0.2568], ["F", "8j", 0.0961, 0.1926, 0.223]], "relaxed_in": "r²SCAN", "starting_structure": "a calculated one from the Alexandria database"}, "ground_state": {"method": "r²SCAN", "program": "our DFT code", "energy_above_hull_meV_per_atom": 64, "magnetic_order": "none"}, "run_times": {"this_property": ["Our DFT code, r²SCAN single point with Bader charges (11 atoms, 288 k-points): 19 s on 4 vCPUs (AMD EPYC)."]}}